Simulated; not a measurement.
{"formula": "FeN2Se2", "space_group": "C2/m", "property": "band gap", "method": {"name": "HSE06, without phonons or spin–orbit coupling", "program": "dft", "known_error": "In our tests HSE06 left no gap in two magnets that are measured to have one of about 1 eV or more."}, "notes": ["The calculation keeps the crystal's symmetry, so it could miss a gap that needs orbitals or charges to order, or atoms to pair.", "The remaining notes are on the crystal's structure and ground state.", "r²SCAN+rVV10 can give a metal moments that are too large, or that the real one lacks, and can choose the wrong order."], "caution": "The crystal's structure or ground state is in some doubt; see the notes after the results.", "structure": {"cell": {"a": 6.001, "b": 3.35, "c": 9.908, "beta": 95.04}, "sites": [["Fe", "2a", 0, 0, 0], ["N", "4i", -0.038, 0, 0.5482], ["Se", "4i", 0.3094, 0, 0.8588]], "relaxed_in": "r²SCAN+rVV10", "starting_structure": "a calculated one from the Alexandria database"}, "values": {"band_gap_eV": 0.0}, "ground_state": {"method": "r²SCAN+rVV10", "program": "dft", "energy_above_hull_meV_per_atom": 75, "band_gap_eV": 0.0, "magnetic_order": "ferromagnetic", "kind_of_order_is_decided_in_this_method": false}, "notes_on_the_results": {"notes": ["Neither spin has a gap at the Fermi level in HSE06.", "The remaining notes are on the crystal's structure and ground state.", "The magnetic order is undecided, since the lowest states are too close to rank with confidence."]}, "run_times": {"this_property": ["HSE06 single point with band energies, 2 runs (5 atoms, 192 k-points, bands at 7 k-points, spin-polarised): 50 s each on 16 vCPUs (AMD EPYC).", "PBEsol+U single point, 6 runs (5 atoms, 30 k-points, spin-polarised): 5 to 9 s each on 4 vCPUs (AMD EPYC), summing to 36 s.", "PBEsol+U search for the lowest filling of the orbitals (5 atoms, 30 k-points, spin-polarised, light settings): 53 s on 4 vCPUs (AMD EPYC).", "Together these used 33 vCPU-minutes."]}}